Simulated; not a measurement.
{"formula": "Sr2PdZn7", "space_group": "P-4m2", "property": "electric field gradients and quadrupole couplings", "method": {"name": "r²SCAN", "program": "dft", "known_error": "In our tests on 74 crystals, 83 quadrupole couplings of various elements lay typically 10% from the measured ones, and within 25% four times in five, though small ones can be far off."}, "caution": "Some of these results are doubtful; see the notes after them.", "structure": {"cell": {"a": 4.351, "c": 10.531}, "sites": [["Sr", "2g", 0, 0.5, 0.2467], ["Pd", "1a", 0, 0, 0], ["Zn", "1b", 0.5, 0.5, 0], ["Zn", "1c", 0.5, 0.5, 0.5], ["Zn", "1d", 0, 0, 0.5], ["Zn", "2g", 0, 0.5, 0.6273], ["Zn", "2g", 0, 0.5, 0.8737]], "relaxed_in": "r²SCAN", "starting_structure": "a calculated one from the Alexandria database"}, "values": {"sites": null}, "ground_state": {"method": "r²SCAN", "program": "dft", "energy_above_hull_meV_per_atom": 40, "magnetic_order": "none"}, "notes_on_the_results": {"notes": ["The gradients are for atoms at rest. Vzz is the tensor's principal value of largest size, in 10²¹ V/m², and η its asymmetry. C_Q is the size of eQVzz/h, for ⁶⁷Zn, which has spin 5/2 and Q = +122 mb (Stone, IAEA, INDC(NDS)-0833, 2021). A site's number counts its element's sites in the structure's order. None is given as a value, since a gradient at Zn didn't settle.", "At Zn1, Vzz = −0.26 along c and η = 0, so ⁶⁷Zn has C_Q = 0.762 MHz and its highest NQR line at 0.228 MHz. A coarser mesh of k-points changes it by 23%.", "At Zn2, Vzz = −0.144 along c and η = 0, so ⁶⁷Zn has C_Q = 0.426 MHz and its highest NQR line at 0.128 MHz. A coarser mesh of k-points changes it by 21%.", "At Zn3, Vzz = −0.72 along c and η = 0, so ⁶⁷Zn has C_Q = 2.12 MHz and its highest NQR line at 0.636 MHz. A coarser mesh of k-points changes it by 11%.", "The gradient at Zn4 didn't settle, since its Vzz of about +0.21 changes by 0.09 on a coarser mesh of k-points.", "At Zn5, Vzz = +1.17 at right angles to c and η = 0.55, so ⁶⁷Zn has C_Q = 3.44 MHz and its highest NQR line at 0.982 MHz. A coarser mesh of k-points changes it by 10%.", "Vzz at other sites: Sr −0.40, Pd +3.39.", "At another element's site that isn't called unsure, a coarser mesh of k-points may change the gradient by up to a quarter, or by 0.04 × 10²¹ V/m² where it is small."]}, "run_times": {"this_property": ["r²SCAN single point with electric field gradients, 2 runs (10 atoms): 16 s (968 k-points) and 28 s (1,960 k-points) on 16 vCPUs (AMD EPYC)."]}}